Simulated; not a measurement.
{"formula": "LaZrIr2Zn", "space_group": "I-4m2", "property": "orbital make-up of the electronic states", "method": {"name": "r²SCAN, with Löwdin's projections of the states", "program": "our DFT code", "known_error": "In our tests on 61 crystals, our DFT code and VASP agreed within 0.05 eV on a centre and 1 point on a share nine times in ten, but another choice of orbitals often changes a share by 10 to 60% of itself, and typically moves a centre by 0.1 eV, or by 0.3 for an early metal's d and 0.7 for a metal's p."}, "notes": ["Our DFT code projects the states on free atoms' orbitals, made orthogonal by Löwdin's method, and our own script averages over energy, so counts and shares are approximate.", "A shell's centre is the mean energy of the middle 80% of its filled states, over all its element's atoms, and its marks are the means around their 10% and 90% points. Its count includes its share of the bonds, so a formally empty shell has one too.", "In our tests against measurement (in arXiv:1505.05245 and arXiv:2007.11150), r²SCAN put the d states of Zn and Cd 1.6 to 3.2 eV too high.", "Energies are from the Fermi level, and states are counted down to −12 eV, or −17 for La 5d, Zr 4d and Zn 3d. A shell may have gaps between its marks, so its centre is a mean and needn't be a level. Weight in a distant band can pull a mark far out, and the centre too.", "Densities of states are of both spins, and are converged to about 5%, except beside narrow peaks and in dips. Those at the Fermi level are averaged over about 0.1 eV, so beside a steep edge they take in its tail.", "The rest of the states lies in shells that aren't named, such as most elements' outer s, or in no orbital, as between the atoms. Most metals' empty p shells aren't projected on, so their neighbours' counts and shares take in part of that weight.", "The d shell of La is wide enough to take in part of the neighbours' states, so its weight in the filled states and at the Fermi level can be too high.", "The f shell of La is empty in the free atom, so its count is mixed in from other states, and its weight in the filled states and at the Fermi level depends much on the projection.", "These states are calculated without spin–orbit coupling, which would split Ir 5d."], "values": {"filled_shells": {"La 5d": {"electrons_per_atom": 2.1, "centre_eV": -2.79, "lower_mark_eV": -5.1, "upper_mark_eV": -0.4}, "La 4f": {"electrons_per_atom": 0.2, "centre_eV": -2.12, "lower_mark_eV": -3.8, "upper_mark_eV": -0.3}, "Zr 4d": {"electrons_per_atom": 3.1, "centre_eV": -2.57, "lower_mark_eV": -4.9, "upper_mark_eV": -0.4}, "Ir 5d": {"electrons_per_atom": 8.1, "centre_eV": -2.72, "lower_mark_eV": -4.2, "upper_mark_eV": -1.4}, "Zn 3d": {"electrons_per_atom": 9.9, "centre_eV": -7.12, "lower_mark_eV": -7.2, "upper_mark_eV": -6.8}}, "states_at_the_fermi_level_per_eV_per_atom": 0.49, "mean_states_per_eV_per_atom_in_ranges_from_the_fermi_level": {"−1.5 to 0 eV": 0.48, "−0.3 to 0 eV": 0.67, "0 to 0.3 eV": 0.49, "0 to 1.5 eV": 0.72}, "shares_at_the_fermi_level_percent": {"Zr 4d": 29, "La 5d": 24, "Ir 5d": 20, "La 4f": 3, "the rest": 24}, "states_at_the_fermi_level_per_eV_per_atom_of_its_element": {"La 5d": 0.58, "La 4f": 0.068, "Zr 4d": 0.72, "Ir 5d": 0.24, "Zn 3d": 0.01}}, "structure": {"cell": {"a": 4.141, "c": 11.967}, "sites": [["La", "2a", 0, 0, 0], ["Zr", "2c", 0, 0.5, 0.25], ["Ir", "4e", 0, 0, 0.3906], ["Zn", "2d", 0, 0.5, 0.75]], "relaxed_in": "r²SCAN", "starting_structure": "a calculated one from the Alexandria database"}, "ground_state": {"method": "r²SCAN", "program": "our DFT code", "energy_above_hull_meV_per_atom": 56, "magnetic_order": "none"}, "repeats": [{"of": "the analysis of the shells", "report": ["Our own script projected VASP's r²SCAN states of our DFT code's structure on free atoms' orbitals, made orthogonal by Löwdin's method, so counts and shares are approximate.", "Filled states per atom, of the shells that this analysis covers, with their centre, and in brackets their mean energies around the 10% and the 90% mark: La 5d, 2.1 electrons at −2.78 eV (−5.05 to −0.38); La 4f, 0.2 electrons at −2.15 eV (−3.86 to −0.30); Zr 4d, 3.1 electrons at −2.56 eV (−4.91 to −0.35); Ir 5d, 8.1 electrons at −2.71 eV (−4.15 to −1.43); Zn 3d, 10.0 electrons at −7.13 eV (−7.23 to −6.88).", "Energies are from the Fermi level, and states are counted down to −12 eV, or −17 for La 5d, Zr 4d and Zn 3d. A shell may have gaps between its marks, and a little weight in a distant band can pull either one far out. The d shell of La is wide enough to take in part of its neighbours' states, so its count can be too high. The f shell of La is empty in the free atom, so what is counted in it is mixed in from other states, and depends much on the projection."]}, {"of": "the analysis of the Fermi level", "report": ["Our own script projected VASP's r²SCAN states of our DFT code's structure on free atoms' orbitals, made orthogonal by Löwdin's method, so counts and shares are approximate.", "States at the Fermi level, per eV and per atom of each element: La 5d 0.598, La 4f 0.072, Zr 4d 0.739, Ir 5d 0.250 and Zn 3d 0.010. So the states there are 24% La 5d, 3% La 4f, 30% Zr 4d, 20% Ir 5d and 23% in other orbitals. The d shell of La is wide enough to take in part of its neighbours' states, so its share can be too high.", "All the states, of both spins, per eV and atom: 0.500 at the Fermi level. Below it they average 0.670 over 0.3 eV and 0.486 over 1.5 eV, and above it 0.488 and 0.716.", "Within 1.5 eV of the Fermi level, and averaged over about 0.1 eV, that density is highest (1.25) at the lower end of that range. It is lowest (0.24) at −1.25 eV."]}], "notes_on_the_results": {"notes": ["Within 1.5 eV of the Fermi level the density of states, per eV and atom and averaged over about 0.1 eV, is highest (1.24) at the lower end of that range. Within 1.5 eV of the Fermi level it is lowest (0.24) at −1.25 eV."]}, "run_times": {"this_property": ["Our DFT code, r²SCAN single point with density of states (5 atoms, 9×9×9 k-mesh, 17×17×17 k-mesh for the density of states): 22 s on 16 vCPUs (AMD EPYC)."]}}